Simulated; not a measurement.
{"material": "Al₀.₉₃₇₅Ga₀.₀₆₂₅N/GaN on GaN(0001)", "family": "junctions of wurtzite nitrides and oxides", "design": {"substrate": "GaN", "face": "0001", "first": "Al0.9375Ga0.0625N", "second": "GaN"}, "junction": "Al₀.₉₃₇₅Ga₀.₀₆₂₅N/GaN on GaN(0001)", "substrate": "GaN", "face": "0001", "method": "VASP. Each layer is strained to the substrate's lattice and relaxed in r²SCAN+rVV10. Its band edges are HSE06's, plus the shift that spin–orbit coupling gives the valence edge in r²SCAN. A superlattice of the two, relaxed in r²SCAN, lines them up. An alloy's conduction edge is the centre of its lowest unfolded valley.", "check_against_measurements": {"summary": "Against ten measured wurtzite junctions, all with GaN or ZnO as one side, changes in the barrier for holes were worse than predicting none. That comes from ScAlN on GaN, which missed a second-hand value (Jin et al., 2020, as quoted by Lonergan et al., 2026) by 0.79 eV. Our DFT code gives the same barrier within 0.01, and the cause is unchecked. Scandium was left out of these rules after that was seen. The other nine missed by 0.07 on average, where their measured barriers average only 0.11 and none is over 0.25, so they miss the bar too. Of four barriers for electrons, two came out at about half the measured value, and one at over twice it. Larger barriers are unchecked, and the gaps weren't scored.", "properties": {"barrier for electrons": {"bar": "missed, with only four measured junctions against the six needed, which were 0.18 eV off on barriers that average 0.33", "least_change_taken_as_resolved": "0.35 eV"}, "barrier for holes": {"bar": "missed, with an error in a change of 0.25 eV, or 0.09 without one junction with scandium, where predicting no change has 0.17 and the bar is half of that", "least_change_taken_as_resolved": "0.35 eV"}}, "failed": {"barrier for holes, counting one junction with scandium, which was then left out of the family": "an error in a change of 0.25 eV, against a bar of 0.09 and 0.17 for predicting no change"}}, "limits": "The atoms are at rest and the interfaces abrupt. Each layer is taken as coherent and uniform, whether or not it could be grown so. This method's gaps are mostly too small, by up to about 0.3 eV in cubic III–V compounds, 0.5 in cubic II–VI ones and 0.9 in ZnO, so it can close a narrow gap that is really open. On this polar face the layers' polarisation gives them fields. The barriers are the steps at the interfaces, without those. An alloy's small cell can split its top valence bands without any strain, which lifts its valence edge. The small cell also mixes the valleys, so the conduction edge can lie 0.3 eV above the cell's lowest level, and is then uncertain by about 0.1. The line-up is the mean over two cuts of the alloy's cell, of which the first is shown.", "definition": "A barrier is the step in energy that a carrier meets in passing from the first layer into the second, as the mean of the superlattice's two interfaces. For electrons it is the second layer's conduction edge less the first's, and for holes the first layer's valence edge less the second's.", "barriers_eV": {"HSE06": {"electrons": -1.214, "holes": -0.491}, "HSE06 with spin–orbit coupling": {"electrons": -1.214, "holes": -0.493}}, "alignment_as_calculated": "of type I, with both carriers in the second layer", "fields_along_0001_in_the_superlattices_layers_MV_per_cm": [5.6, -5.1], "first_layer": {"material": "Al0.9375Ga0.0625N", "cell": "one special quasirandom structure of 32 atoms", "unstrained_a_by_Vegards_law_A": 3.107, "mean_strain_in_plane_percent": 2.41, "strain_along_growth_axis_percent": -1.36, "mean_tensile_stress_in_plane_GPa": 10.8, "mean_bond_lengths_A": {"Al–N": 1.912, "Ga–N": 1.963}, "band_gap_eV": {"HSE06": 4.93, "HSE06 with spin–orbit coupling": 4.93}, "HSE06_valleys_above_conduction_edge_eV": {"Γ": [0.0], "U": [1.12, 1.12, 1.12], "K": [1.41], "M": [1.65, 1.65, 1.65]}, "r2SCAN_splitting_of_top_two_valence_bands_by_strain_and_the_cells_low_symmetry_eV": 0.452, "structure_before_relaxing": {"cell_A": [[6.364, 0.0, 0.0], [-3.182, 5.511, 0.0], [0.0, 0.0, 9.824]], "symbols": ["Al", "N", "Al", "N", "Al", "N", "Al", "N", "Al", "N", "Al", "N", "Al", "N", "Al", "N", "Al", "N", "Al", "N", "Al", "N", "Al", "N", "Al", "N", "Al", "N", "Al", "N", "Ga", "N"], "positions_A": [[0.0, 1.837, 1.228], [0.0, 1.837, 3.07], [1.591, 0.919, 3.684], [1.591, 0.919, 0.614], [0.0, 1.837, 6.14], [0.0, 1.837, 7.982], [1.591, 0.919, 8.596], [1.591, 0.919, 5.526], [-1.591, 4.593, 1.228], [-1.591, 4.593, 3.07], [0.0, 3.674, 3.684], [0.0, 3.674, 0.614], [-1.591, 4.593, 6.14], [-1.591, 4.593, 7.982], [0.0, 3.674, 8.596], [0.0, 3.674, 5.526], [3.182, 1.837, 1.228], [3.182, 1.837, 3.07], [4.773, 0.919, 3.684], [4.773, 0.919, 0.614], [3.182, 1.837, 6.14], [3.182, 1.837, 7.982], [4.773, 0.919, 8.596], [4.773, 0.919, 5.526], [1.591, 4.593, 1.228], [1.591, 4.593, 3.07], [3.182, 3.674, 3.684], [3.182, 3.674, 0.614], [1.591, 4.593, 6.14], [1.591, 4.593, 7.982], [3.182, 3.674, 8.596], [3.182, 3.674, 5.526]]}, "structure_after_relaxing": {"cell_A": [[6.364, 0.0, 0.0], [-3.182, 5.511, 0.0], [0.0, 0.0, 9.831]], "symbols": ["Al", "N", "Al", "N", "Al", "N", "Al", "N", "Al", "N", "Al", "N", "Al", "N", "Al", "N", "Al", "N", "Al", "N", "Al", "N", "Al", "N", "Al", "N", "Al", "N", "Al", "N", "Ga", "N"], "positions_A": [[0.0, 1.837, 1.197], [0.0, 1.837, 3.101], [1.589, 0.92, 3.656], [1.591, 0.918, 0.647], [0.0, 1.837, 6.111], [0.0, 1.837, 8.022], [1.591, 0.919, 8.57], [1.588, 0.92, 5.556], [-1.586, 4.596, 1.208], [-1.588, 4.595, 3.11], [0.0, 3.672, 3.656], [0.0, 3.675, 0.647], [-1.589, 4.594, 6.1], [-1.556, 4.613, 8.0], [-0.0, 3.674, 8.57], [0.0, 3.671, 5.556], [3.182, 1.831, 1.208], [3.182, 1.833, 3.11], [4.775, 0.92, 3.656], [4.773, 0.918, 0.647], [3.182, 1.835, 6.1], [3.182, 1.796, 8.0], [4.773, 0.919, 8.57], [4.776, 0.92, 5.556], [1.586, 4.596, 1.208], [1.588, 4.595, 3.11], [3.182, 3.674, 3.651], [3.182, 3.674, 0.704], [1.589, 4.594, 6.1], [1.556, 4.613, 8.0], [3.182, 3.674, 8.572], [3.182, 3.674, 5.557]]}}, "second_layer": {"material": "GaN", "cell": "four atoms", "unstrained_a_by_Vegards_law_A": 3.182, "mean_strain_in_plane_percent": 0.0, "strain_along_growth_axis_percent": -0.0, "mean_tensile_stress_in_plane_GPa": 0.0, "mean_bond_lengths_A": {"Ga–N": 1.947}, "band_gap_eV": {"HSE06": 3.224, "HSE06 with spin–orbit coupling": 3.223}, "HSE06_valleys_above_conduction_edge_eV": {"Γ": [-0.0], "U": [2.18, 2.18, 2.18], "K": [3.11], "M": [3.15, 3.15, 3.15]}, "r2SCAN_splitting_of_top_two_valence_bands_eV": 0.004, "structure_before_relaxing": {"cell_A": [[3.182, 0.0, 0.0], [-1.591, 2.756, 0.0], [0.0, 0.0, 5.181]], "symbols": ["Ga", "N", "Ga", "N"], "positions_A": [[0.0, 1.837, 1.295], [0.0, 1.837, 3.238], [1.591, 0.919, 3.886], [1.591, 0.919, 0.648]]}, "structure_after_relaxing": {"cell_A": [[3.182, 0.0, 0.0], [-1.591, 2.756, 0.0], [0.0, 0.0, 5.181]], "symbols": ["Ga", "N", "Ga", "N"], "positions_A": [[0.0, 1.837, 1.291], [0.0, 1.837, 3.243], [1.591, 0.919, 3.881], [1.591, 0.919, 0.652]]}}, "superlattice_before_relaxing": {"cell_A": [[6.364, 0.0, 0.0], [-3.182, 5.511, 0.0], [0.0, 0.0, 30.288]], "symbols": ["Al", "N", "Al", "N", "Al", "N", "Al", "N", "Al", "N", "Al", "N", "Al", "N", "Al", "N", "Al", "N", "Al", "N", "Al", "N", "Al", "N", "Al", "N", "Al", "N", "Al", "N", "Ga", "N", "Al", "N", "Al", "N", "Al", "N", "Al", "N", "Al", "N", "Al", "N", "Al", "N", "Al", "N", "Ga", "N", "Ga", "N", "Ga", "N", "Ga", "N", "Ga", "N", "Ga", "N", "Ga", "N", "Ga", "N", "Ga", "N", "Ga", "N", "Ga", "N", "Ga", "N", "Ga", "N", "Ga", "N", "Ga", "N", "Ga", "N", "Ga", "N", "Ga", "N", "Ga", "N", "Ga", "N", "Ga", "N", "Ga", "N", "Ga", "N", "Ga", "N"], "positions_A": [[0.0, 1.837, 1.197], [0.0, 1.837, 3.101], [1.589, 0.92, 3.656], [1.591, 0.918, 0.647], [0.0, 1.837, 6.111], [0.0, 1.837, 8.022], [1.591, 0.919, 8.57], [1.588, 0.92, 5.556], [-1.586, 4.596, 1.208], [-1.588, 4.595, 3.11], [0.0, 3.672, 3.656], [0.0, 3.675, 0.647], [-1.589, 4.594, 6.1], [-1.556, 4.613, 8.0], [0.0, 3.674, 8.57], [0.0, 3.671, 5.556], [3.182, 1.831, 1.208], [3.182, 1.833, 3.11], [4.775, 0.92, 3.656], [4.773, 0.918, 0.647], [3.182, 1.835, 6.1], [3.182, 1.796, 8.0], [4.773, 0.919, 8.57], [4.776, 0.92, 5.556], [1.586, 4.596, 1.208], [1.588, 4.595, 3.11], [3.182, 3.674, 3.651], [3.182, 3.674, 0.704], [1.589, 4.594, 6.1], [1.556, 4.613, 8.0], [3.182, 3.674, 8.572], [3.182, 3.674, 5.557], [0.0, 1.837, 11.028], [0.0, 1.837, 12.932], [1.589, 0.92, 13.486], [1.591, 0.918, 10.478], [-1.586, 4.596, 11.039], [-1.588, 4.595, 12.941], [0.0, 3.672, 13.486], [0.0, 3.675, 10.478], [3.182, 1.831, 11.039], [3.182, 1.833, 12.941], [4.775, 0.92, 13.486], [4.773, 0.918, 10.478], [1.586, 4.596, 11.039], [1.588, 4.595, 12.941], [3.182, 3.674, 13.481], [3.182, 3.674, 10.535], [0.0, 1.837, 16.037], [-0.0, 1.837, 17.989], [1.591, 0.919, 18.627], [1.591, 0.919, 15.398], [0.0, 1.837, 21.217], [-0.0, 1.837, 23.169], [1.591, 0.919, 23.808], [1.591, 0.919, 20.579], [0.0, 1.837, 26.398], [-0.0, 1.837, 28.35], [1.591, 0.919, 28.989], [1.591, 0.919, 25.76], [-1.591, 4.593, 16.037], [-1.591, 4.593, 17.989], [-0.0, 3.674, 18.627], [0.0, 3.674, 15.398], [-1.591, 4.593, 21.217], [-1.591, 4.593, 23.169], [-0.0, 3.674, 23.808], [0.0, 3.674, 20.579], [-1.591, 4.593, 26.398], [-1.591, 4.593, 28.35], [-0.0, 3.674, 28.989], [0.0, 3.674, 25.76], [3.182, 1.837, 16.037], [3.182, 1.837, 17.989], [4.773, 0.919, 18.627], [4.773, 0.919, 15.398], [3.182, 1.837, 21.217], [3.182, 1.837, 23.169], [4.773, 0.919, 23.808], [4.773, 0.919, 20.579], [3.182, 1.837, 26.398], [3.182, 1.837, 28.35], [4.773, 0.919, 28.989], [4.773, 0.919, 25.76], [1.591, 4.593, 16.037], [1.591, 4.593, 17.989], [3.182, 3.674, 18.627], [3.182, 3.674, 15.398], [1.591, 4.593, 21.217], [1.591, 4.593, 23.169], [3.182, 3.674, 23.808], [3.182, 3.674, 20.579], [1.591, 4.593, 26.398], [1.591, 4.593, 28.35], [3.182, 3.674, 28.989], [3.182, 3.674, 25.76]]}, "superlattice_after_relaxing": {"cell_A": [[6.364, 0.0, 0.0], [-3.182, 5.511, 0.0], [0.0, 0.0, 30.288]], "symbols": ["Al", "N", "Al", "N", "Al", "N", "Al", "N", "Al", "N", "Al", "N", "Al", "N", "Al", "N", "Al", "N", "Al", "N", "Al", "N", "Al", "N", "Al", "N", "Al", "N", "Al", "N", "Ga", "N", "Al", "N", "Al", "N", "Al", "N", "Al", "N", "Al", "N", "Al", "N", "Al", "N", "Al", "N", "Ga", "N", "Ga", "N", "Ga", "N", "Ga", "N", "Ga", "N", "Ga", "N", "Ga", "N", "Ga", "N", "Ga", "N", "Ga", "N", "Ga", "N", "Ga", "N", "Ga", "N", "Ga", "N", "Ga", "N", "Ga", "N", "Ga", "N", "Ga", "N", "Ga", "N", "Ga", "N", "Ga", "N", "Ga", "N", "Ga", "N", "Ga", "N"], "positions_A": [[0.0, 1.837, 1.207], [-0.0, 1.837, 3.097], [1.59, 0.919, 3.662], [1.591, 0.918, 0.657], [-0.0, 1.837, 6.122], [-0.0, 1.837, 8.021], [1.591, 0.919, 8.586], [1.589, 0.92, 5.552], [-1.592, 4.593, 1.208], [-1.591, 4.593, 3.101], [-0.0, 3.673, 3.662], [0.0, 3.674, 0.657], [-1.588, 4.594, 6.112], [-1.555, 4.614, 8.002], [-0.0, 3.674, 8.586], [-0.0, 3.671, 5.552], [3.182, 1.838, 1.208], [3.182, 1.837, 3.101], [4.774, 0.919, 3.662], [4.773, 0.918, 0.657], [3.182, 1.834, 6.112], [3.182, 1.795, 8.002], [4.773, 0.919, 8.586], [4.775, 0.92, 5.552], [1.592, 4.593, 1.208], [1.591, 4.593, 3.101], [3.182, 3.674, 3.664], [3.182, 3.674, 0.658], [1.588, 4.594, 6.112], [1.555, 4.614, 8.002], [3.182, 3.674, 8.588], [3.182, 3.674, 5.558], [-0.0, 1.837, 11.047], [-0.0, 1.837, 12.94], [1.59, 0.919, 13.505], [1.591, 0.918, 10.482], [-1.585, 4.596, 11.058], [-1.588, 4.595, 12.946], [-0.0, 3.674, 13.505], [-0.0, 3.674, 10.482], [3.182, 1.83, 11.058], [3.182, 1.833, 12.946], [4.774, 0.919, 13.505], [4.773, 0.918, 10.482], [1.585, 4.596, 11.058], [1.588, 4.595, 12.946], [3.182, 3.674, 13.498], [3.182, 3.674, 10.539], [-0.0, 1.837, 16.033], [0.0, 1.837, 17.994], [1.591, 0.918, 18.617], [1.59, 0.919, 15.396], [0.0, 1.837, 21.205], [0.0, 1.837, 23.168], [1.591, 0.919, 23.794], [1.591, 0.919, 20.581], [0.0, 1.837, 26.384], [0.0, 1.837, 28.348], [1.591, 0.919, 28.977], [1.591, 0.919, 25.757], [-1.592, 4.592, 16.03], [-1.591, 4.593, 17.993], [0.0, 3.675, 18.618], [-0.0, 3.673, 15.396], [-1.591, 4.593, 21.205], [-1.591, 4.593, 23.169], [0.0, 3.674, 23.794], [0.0, 3.674, 20.581], [-1.591, 4.593, 26.383], [-1.591, 4.593, 28.348], [0.0, 3.674, 28.977], [0.0, 3.674, 25.757], [3.182, 1.838, 16.03], [3.182, 1.837, 17.993], [4.773, 0.918, 18.618], [4.774, 0.919, 15.396], [3.182, 1.837, 21.205], [3.182, 1.837, 23.169], [4.773, 0.919, 23.794], [4.773, 0.919, 20.581], [3.182, 1.837, 26.383], [3.182, 1.837, 28.348], [4.773, 0.919, 28.977], [4.773, 0.919, 25.757], [1.592, 4.592, 16.03], [1.591, 4.593, 17.993], [3.182, 3.674, 18.618], [3.182, 3.674, 15.392], [1.591, 4.593, 21.205], [1.591, 4.593, 23.169], [3.182, 3.674, 23.794], [3.182, 3.674, 20.581], [1.591, 4.593, 26.383], [1.591, 4.593, 28.348], [3.182, 3.674, 28.976], [3.182, 3.674, 25.758]]}, "run_times": ["r²SCAN+rVV10 relaxation of a strained layer in VASP, 2 runs (4 to 32 atoms): 84 to 912 s each on 16 vCPUs (AMD EPYC, Intel Xeon).", "r²SCAN and HSE06 levels of a strained layer in VASP, 2 runs (4 to 32 atoms): 319 to 919 s each on 16 vCPUs (AMD EPYC).", "r²SCAN levels of a strained layer, without and with spin–orbit coupling, in VASP, 2 runs (4 to 32 atoms): 88 to 370 s each on 16 vCPUs (AMD EPYC, Intel Xeon).", "r²SCAN relaxation of the superlattice in VASP, 2 runs (96 atoms): 1,033 to 1,059 s each on 60 vCPUs (AMD EPYC, Intel Xeon)."]}